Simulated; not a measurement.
{"formula": "Hf5Ti", "space_group": "Imm2", "property": "orbital make-up of the electronic states", "method": {"name": "r²SCAN, with Löwdin's projections of the states", "program": "our DFT code", "known_error": "In our tests on 61 crystals, our DFT code and VASP agreed within 0.05 eV on a centre and 1 point on a share nine times in ten, but another choice of orbitals often changes a share by 10 to 60% of itself, and typically moves a centre by 0.1 eV, or by 0.3 for an early metal's d and 0.7 for a metal's p."}, "notes": ["Our DFT code projects the states on free atoms' orbitals, made orthogonal by Löwdin's method, and our own script averages over energy, so counts and shares are approximate.", "A shell's centre is the mean energy of the middle 80% of its filled states, over all its element's atoms, and its marks are the means around their 10% and 90% points. Its count includes its share of the bonds, so a formally empty shell has one too.", "Energies are from the Fermi level, and states are counted down to −17 eV. A shell may have gaps between its marks, so its centre is a mean and needn't be a level. Weight in a distant band can pull a mark far out, and the centre too.", "Densities of states are of both spins, and are converged to about 5%, except beside narrow peaks and in dips. Those at the Fermi level are averaged over about 0.1 eV, so beside a steep edge they take in its tail.", "The rest of the states lies in shells that aren't named, such as most elements' outer s, or in no orbital, as between the atoms. Most metals' empty p shells aren't projected on, so their neighbours' counts and shares take in part of that weight.", "These states are calculated without spin–orbit coupling, which would split Hf 5d."], "caution": "The crystal's structure or ground state is in some doubt; see the notes after the results.", "structure": {"cell": {"a": 4.915, "b": 6.121, "c": 8.498}, "sites": [["Hf", "2a", 0, 0, 0], ["Hf", "2a", 0, 0, 0.3382], ["Hf", "2b", 0, 0.5, 0.0129], ["Hf", "4d", 0, 0.2508, 0.6717], ["Ti", "2b", 0, 0.5, 0.3409]], "relaxed_in": "r²SCAN", "starting_structure": "a calculated one from the Alexandria database"}, "values": {"filled_shells": {"Hf 5d": {"electrons_per_atom": 3.1, "centre_eV": -1.69, "lower_mark_eV": -3.3, "upper_mark_eV": -0.5}, "Ti 3d": {"electrons_per_atom": 2.9, "centre_eV": -1.23, "lower_mark_eV": -2.9, "upper_mark_eV": -0.3}}, "states_at_the_fermi_level_per_eV_per_atom": 0.7, "mean_states_per_eV_per_atom_in_ranges_from_the_fermi_level": {"−1.5 to 0 eV": 1.13, "−0.3 to 0 eV": 0.65, "0 to 0.3 eV": 0.84, "0 to 1.5 eV": 1.26}, "shares_at_the_fermi_level_percent": {"Hf 5d": 62, "Ti 3d": 23, "the rest": 16}, "states_at_the_fermi_level_per_eV_per_atom_of_its_element": {"Hf 5d": 0.52, "Ti 3d": 0.95}}, "ground_state": {"method": "r²SCAN", "program": "our DFT code", "energy_above_hull_meV_per_atom": 33, "magnetic_order": "ferromagnetic", "kind_of_order_is_decided_in_this_method": false}, "notes_on_the_results": {"notes": ["Within 1.5 eV of the Fermi level the density of states, per eV and atom and averaged over about 0.1 eV, is highest (1.91) at +1.40 eV. Within 1.5 eV of the Fermi level it is lowest (0.65) at −0.20 eV.", "The remaining notes are on the crystal's structure and ground state.", "Another structure of this formula, one from OQMD in space group P-62m, lies 8 meV per atom below the crystal.", "The magnetic order is undecided, since the lowest states are too close to rank with confidence. DFT often gives a metal weak moments that the real one lacks, so this one's may not be real."]}, "run_times": {"this_property": ["Our DFT code, r²SCAN single point with density of states (6 atoms, 9×9×9 k-mesh, 17×17×17 k-mesh for the density of states, spin-polarised): 2.6 min on 16 vCPUs (AMD EPYC)."]}}